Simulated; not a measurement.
{"material": "amorphous Zr₀.₆Ba₀.₄O₁.₆ on 4H-SiC", "family": "amorphous insulators on GaN and silicon carbide", "design": {"channel": "4H-SiC", "host": "Zr", "guest": "Ba", "share": 0.4, "nitrogen": 0}, "what": "one periodic stack of amorphous Zr₀.₆Ba₀.₄O₁.₆ and 4H-SiC(0001), with two interfaces", "formula": "Ba14Zr21C120H24O68Si120", "method": "Quenched from the melt with the learned potential PET-MAD, and partly relaxed in r²SCAN with the channel's inner planes held. The barriers use this stack's line-up, HSE06 edges for the channel, and dielectric-dependent PBE0 edges for the vibrating glass. The channel is two mirrored halves, whose backs are capped with hydrogen and face each other across a gap.", "check_against_measurements": {"summary": "Barriers for holes were compared with 18 photoemission values from three groups, mostly of simple oxides on GaN. A change of insulator within one group's values was 0.63 eV off, against 1.03 eV for predicting no change, but among the metal oxides alone it was hardly better than predicting no change. Barriers for electrons failed the same check (1.6 eV off, no better than no change), and oxynitrides, the interface's own dipole and the other properties are unchecked.", "properties": {"barrier for holes": {"bar": "missed, with an error in a change of 0.63 eV, where 0.5 was allowed and predicting no change gives 1.03", "least_change_taken_as_resolved": "0.65 eV"}}, "failed": {"barrier for electrons": "an error in a change of 1.63 eV, against a bar of 0.50 and 1.60 for predicting no change"}}, "known_limit": "Against 12 measured cases on GaN and SiC, ten of this method's conduction edges were within about 0.8 eV, as often high as low. MgO's was about 3 eV too low, and that of an oxide of Al and Ti 1.5 eV too high. So a change in the barrier for electrons between insulators was no better than predicting none.", "caveats": ["By our own rule, a cell is partly crystallised if its cations' strongest Bragg peak is over half a perfect crystal's. Glassy ones have 0.15 to 0.4 of it, and some lie between.", "The hybrid's gaps of these glasses can miss those of real films by about 2 eV either way. Silica's is 9.9 eV against a measured 8.9 (Afanas'ev and Stesmans, 2000), and MgO's barriers on GaN are 2.3 eV for holes and 0.1 for electrons, against a measured 1.2 and 2.8 (Supardan and colleagues, 2019)."], "quench_ps": 13.8, "partly_crystallised": false, "strongest_bragg_peak_of_the_cations": 0.208, "barriers_ev": {"electrons": 0.211, "holes": 2.415}, "r2scan_gap_at_one_k_point_ev": 2.596, "largest_force_left_ev_angstrom": 0.088, "structure_from_learned_potential": {"lattice_angstrom": [[9.228, 5.328, 0.0], [-9.228, 5.328, 0.0], [0.0, 0.0, 46.88]], "sites_fractional": [["Si", 0.004, 0.4978, 0.5841], ["Si", 0.1679, 0.8384, 0.583], ["Si", 0.9985, 0.9982, 0.5829], ["Si", 0.1676, 0.3297, 0.586], ["Si", 0.3314, 0.6665, 0.5858], ["Si", 0.3331, 0.1678, 0.5853], ["Si", 0.5006, 0.5085, 0.588], ["Si", 0.665, 0.8347, 0.5838], ["Si", 0.4985, 0.9986, 0.5841], ["Si", 0.6677, 0.336, 0.5854], ["Si", 0.8376, 0.6679, 0.5855], ["Si", 0.8338, 0.1648, 0.5837], ["C", 0.1672, 0.6688, 0.5714], ["C", 0.3356, 0.003, 0.5709], ["C", 0.1669, 0.1648, 0.5709], ["C", 0.333, 0.5007, 0.5724], ["C", 0.4976, 0.8324, 0.5711], ["C", 0.5009, 0.3382, 0.5735], ["C", 0.6697, 0.6683, 0.5724], ["C", 0.8325, 0.9996, 0.5704], ["C", 0.6666, 0.1679, 0.5717], ["C", 0.8352, 0.5001, 0.572], ["C", 0.9991, 0.8324, 0.5703], ["C", 0.0009, 0.331, 0.5714], ["Si", 0.167, 0.6669, 0.5309], ["Si", 0.3338, 0.0007, 0.5307], ["Si", 0.167, 0.1667, 0.5309], ["Si", 0.3335, 0.5001, 0.5317], ["Si", 0.4991, 0.8328, 0.5309], ["Si", 0.4999, 0.3347, 0.5319], ["Si", 0.667, 0.6665, 0.5315], ["Si", 0.8332, 1.0, 0.5304], ["Si", 0.6666, 0.1671, 0.531], ["Si", 0.8334, 0.5, 0.5312], ["Si", 0.9993, 0.8328, 0.5304], ["Si", 0.0004, 0.3329, 0.531], ["C", 0.1667, 0.5, 0.5175], ["C", 0.3333, 0.8333, 0.5175], ["C", 0.1667, 1.0, 0.5175], ["C", 0.3333, 0.3333, 0.5175], ["C", 0.5, 0.6667, 0.5175], ["C", 0.5, 0.1667, 0.5175], ["C", 0.6667, 0.5, 0.5175], ["C", 0.8333, 0.8333, 0.5175], ["C", 0.6667, 1.0, 0.5175], ["C", 0.8333, 0.3333, 0.5175], ["C", 0.0, 0.6667, 0.5175], ["C", 0.0, 0.1667, 0.5175], ["Si", 0.1667, 0.5, 0.4771], ["Si", 0.3333, 0.8333, 0.4771], ["Si", 0.1667, 1.0, 0.4771], ["Si", 0.3333, 0.3333, 0.4771], ["Si", 0.5, 0.6667, 0.4771], ["Si", 0.5, 0.1667, 0.4771], ["Si", 0.6667, 0.5, 0.4771], ["Si", 0.8333, 0.8333, 0.4771], ["Si", 0.6667, 1.0, 0.4771], ["Si", 0.8333, 0.3333, 0.4771], ["Si", 0.0, 0.6667, 0.4771], ["Si", 0.0, 0.1667, 0.4771], ["C", 0.1667, 0.6667, 0.4637], ["C", 0.3333, 0.0, 0.4637], ["C", 0.1667, 0.1667, 0.4637], ["C", 0.3333, 0.5, 0.4637], ["C", 0.5, 0.8333, 0.4637], ["C", 0.5, 0.3333, 0.4637], ["C", 0.6667, 0.6667, 0.4637], ["C", 0.8333, 0.0, 0.4637], ["C", 0.6667, 0.1667, 0.4637], ["C", 0.8333, 0.5, 0.4637], ["C", 0.0, 0.8333, 0.4637], ["C", 0.0, 0.3333, 0.4637], ["Si", 0.1667, 0.6667, 0.4234], ["Si", 0.3333, 0.0, 0.4234], ["Si", 0.1667, 0.1667, 0.4234], ["Si", 0.3333, 0.5, 0.4234], ["Si", 0.5, 0.8333, 0.4234], ["Si", 0.5, 0.3333, 0.4234], ["Si", 0.6667, 0.6667, 0.4234], ["Si", 0.8333, 0.0, 0.4234], ["Si", 0.6667, 0.1667, 0.4234], ["Si", 0.8333, 0.5, 0.4234], ["Si", 0.0, 0.8333, 0.4234], ["Si", 0.0, 0.3333, 0.4234], ["C", 1.0, 0.5, 0.4101], ["C", 0.1667, 0.8333, 0.4101], ["C", 0.0, 0.0, 0.4101], ["C", 0.1667, 0.3333, 0.4101], ["C", 0.3333, 0.6667, 0.4101], ["C", 0.3333, 0.1667, 0.4101], ["C", 0.5, 0.5, 0.4101], ["C", 0.6667, 0.8333, 0.4101], ["C", 0.5, 1.0, 0.4101], ["C", 0.6667, 0.3333, 0.4101], ["C", 0.8333, 0.6667, 0.4101], ["C", 0.8333, 0.1667, 0.4101], ["Si", 1.0, 0.5, 0.3697], ["Si", 0.1667, 0.8333, 0.3697], ["Si", 0.0, 0.0, 0.3697], ["Si", 0.1667, 0.3333, 0.3697], ["Si", 0.3333, 0.6667, 0.3697], ["Si", 0.3333, 0.1667, 0.3697], ["Si", 0.5, 0.5, 0.3697], ["Si", 0.6667, 0.8333, 0.3697], ["Si", 0.5, 1.0, 0.3697], ["Si", 0.6667, 0.3333, 0.3697], ["Si", 0.8333, 0.6667, 0.3697], ["Si", 0.8333, 0.1667, 0.3697], ["C", 0.1667, 0.6667, 0.3563], ["C", 0.3333, 0.0, 0.3563], ["C", 0.1667, 0.1667, 0.3563], ["C", 0.3333, 0.5, 0.3563], ["C", 0.5, 0.8333, 0.3563], ["C", 0.5, 0.3333, 0.3563], ["C", 0.6667, 0.6667, 0.3563], ["C", 0.8333, 0.0, 0.3563], ["C", 0.6667, 0.1667, 0.3563], ["C", 0.8333, 0.5, 0.3563], ["C", 0.0, 0.8333, 0.3563], ["C", 0.0, 0.3333, 0.3563], ["H", 0.1667, 0.6667, 0.3334], ["H", 0.3333, 0.0, 0.3334], ["H", 0.1667, 0.1667, 0.3334], ["H", 0.3333, 0.5, 0.3334], ["H", 0.5, 0.8333, 0.3334], ["H", 0.5, 0.3333, 0.3334], ["H", 0.6667, 0.6667, 0.3334], ["H", 0.8333, 0.0, 0.3334], ["H", 0.6667, 0.1667, 0.3334], ["H", 0.8333, 0.5, 0.3334], ["H", 0.0, 0.8333, 0.3334], ["H", 0.0, 0.3333, 0.3334], ["Si", 0.0017, 0.5047, 0.9998], ["Si", 0.1707, 0.841, 0.9993], ["Si", 0.0004, 0.0035, 0.9997], ["Si", 0.166, 0.3381, 0.0004], ["Si", 0.3328, 0.6699, 0.0011], ["Si", 0.3311, 0.1706, 0.9998], ["Si", 0.4936, 0.5036, 0.9991], ["Si", 0.6676, 0.8358, 0.9997], ["Si", 0.5003, 0.0028, 0.0014], ["Si", 0.6719, 0.3353, 0.9982], ["Si", 0.8339, 0.6704, 0.9986], ["Si", 0.8307, 0.1652, 0.0012], ["C", 0.1666, 0.6704, 0.0131], ["C", 0.3353, 0.0064, 0.0138], ["C", 0.1653, 0.1702, 0.0134], ["C", 0.3301, 0.5024, 0.0143], ["C", 0.501, 0.8351, 0.0137], ["C", 0.5026, 0.3373, 0.0113], ["C", 0.6652, 0.6682, 0.0125], ["C", 0.8334, 0.0005, 0.0135], ["C", 0.6671, 0.1696, 0.0138], ["C", 0.8342, 0.5029, 0.0125], ["C", 0.0005, 0.8372, 0.0127], ["C", 0.9982, 0.3353, 0.0132], ["Si", 0.1663, 0.6672, 0.0536], ["Si", 0.3335, 0.0013, 0.0538], ["Si", 0.1663, 0.167, 0.0537], ["Si", 0.3328, 0.5003, 0.054], ["Si", 0.5003, 0.8333, 0.0539], ["Si", 0.501, 0.3341, 0.0528], ["Si", 0.6664, 0.6669, 0.0532], ["Si", 0.8333, 0.9996, 0.0539], ["Si", 0.6667, 0.1677, 0.0539], ["Si", 0.8333, 0.5004, 0.0532], ["Si", 1.0, 0.834, 0.0532], ["Si", 0.9998, 0.3339, 0.0537], ["C", 0.1667, 0.5, 0.067], ["C", 0.3333, 0.8333, 0.067], ["C", 0.1667, 1.0, 0.067], ["C", 0.3333, 0.3333, 0.067], ["C", 0.5, 0.6667, 0.067], ["C", 0.5, 0.1667, 0.067], ["C", 0.6667, 0.5, 0.067], ["C", 0.8333, 0.8333, 0.067], ["C", 0.6667, 1.0, 0.067], ["C", 0.8333, 0.3333, 0.067], ["C", 0.0, 0.6667, 0.067], ["C", 0.0, 0.1667, 0.067], ["Si", 0.1667, 0.5, 0.1074], ["Si", 0.3333, 0.8333, 0.1074], ["Si", 0.1667, 1.0, 0.1074], ["Si", 0.3333, 0.3333, 0.1074], ["Si", 0.5, 0.6667, 0.1074], ["Si", 0.5, 0.1667, 0.1074], ["Si", 0.6667, 0.5, 0.1074], ["Si", 0.8333, 0.8333, 0.1074], ["Si", 0.6667, 1.0, 0.1074], ["Si", 0.8333, 0.3333, 0.1074], ["Si", 0.0, 0.6667, 0.1074], ["Si", 0.0, 0.1667, 0.1074], ["C", 0.1667, 0.6667, 0.1209], ["C", 0.3333, 0.0, 0.1209], ["C", 0.1667, 0.1667, 0.1209], ["C", 0.3333, 0.5, 0.1209], ["C", 0.5, 0.8333, 0.1209], ["C", 0.5, 0.3333, 0.1209], ["C", 0.6667, 0.6667, 0.1209], ["C", 0.8333, 0.0, 0.1209], ["C", 0.6667, 0.1667, 0.1209], ["C", 0.8333, 0.5, 0.1209], ["C", 0.0, 0.8333, 0.1209], ["C", 0.0, 0.3333, 0.1209], ["Si", 0.1667, 0.6667, 0.1611], ["Si", 0.3333, 0.0, 0.1611], ["Si", 0.1667, 0.1667, 0.1611], ["Si", 0.3333, 0.5, 0.1611], ["Si", 0.5, 0.8333, 0.1611], ["Si", 0.5, 0.3333, 0.1611], ["Si", 0.6667, 0.6667, 0.1611], ["Si", 0.8333, 0.0, 0.1611], ["Si", 0.6667, 0.1667, 0.1611], ["Si", 0.8333, 0.5, 0.1611], ["Si", 0.0, 0.8333, 0.1611], ["Si", 0.0, 0.3333, 0.1611], ["C", 1.0, 0.5, 0.1744], ["C", 0.1667, 0.8333, 0.1744], ["C", 0.0, 0.0, 0.1744], ["C", 0.1667, 0.3333, 0.1744], ["C", 0.3333, 0.6667, 0.1744], ["C", 0.3333, 0.1667, 0.1744], ["C", 0.5, 0.5, 0.1744], ["C", 0.6667, 0.8333, 0.1744], ["C", 0.5, 1.0, 0.1744], ["C", 0.6667, 0.3333, 0.1744], ["C", 0.8333, 0.6667, 0.1744], ["C", 0.8333, 0.1667, 0.1744], ["Si", 1.0, 0.5, 0.2148], ["Si", 0.1667, 0.8333, 0.2148], ["Si", 0.0, 0.0, 0.2148], ["Si", 0.1667, 0.3333, 0.2148], ["Si", 0.3333, 0.6667, 0.2148], ["Si", 0.3333, 0.1667, 0.2148], ["Si", 0.5, 0.5, 0.2148], ["Si", 0.6667, 0.8333, 0.2148], ["Si", 0.5, 1.0, 0.2148], ["Si", 0.6667, 0.3333, 0.2148], ["Si", 0.8333, 0.6667, 0.2148], ["Si", 0.8333, 0.1667, 0.2148], ["C", 0.1667, 0.6667, 0.2283], ["C", 0.3333, 0.0, 0.2283], ["C", 0.1667, 0.1667, 0.2283], ["C", 0.3333, 0.5, 0.2283], ["C", 0.5, 0.8333, 0.2283], ["C", 0.5, 0.3333, 0.2283], ["C", 0.6667, 0.6667, 0.2283], ["C", 0.8333, 0.0, 0.2283], ["C", 0.6667, 0.1667, 0.2283], ["C", 0.8333, 0.5, 0.2283], ["C", 0.0, 0.8333, 0.2283], ["C", 0.0, 0.3333, 0.2283], ["H", 0.1667, 0.6667, 0.2511], ["H", 0.3333, 0.0, 0.2511], ["H", 0.1667, 0.1667, 0.2511], ["H", 0.3333, 0.5, 0.2511], ["H", 0.5, 0.8333, 0.2511], ["H", 0.5, 0.3333, 0.2511], ["H", 0.6667, 0.6667, 0.2511], ["H", 0.8333, 0.0, 0.2511], ["H", 0.6667, 0.1667, 0.2511], ["H", 0.8333, 0.5, 0.2511], ["H", 0.0, 0.8333, 0.2511], ["H", 0.0, 0.3333, 0.2511], ["Ba", 0.3311, 0.3197, 0.7972], ["O", 0.8574, 0.6653, 0.6213], ["O", 0.8397, 0.1531, 0.7895], ["Zr", 0.2697, 0.7433, 0.8772], ["O", 0.118, 0.7879, 0.8684], ["Ba", 0.3368, 0.6233, 0.7357], ["O", 0.1719, 0.0511, 0.9058], ["O", 0.1865, 0.8557, 0.9657], ["O", 0.818, 0.3872, 0.9037], ["O", 0.4036, 0.8032, 0.6794], ["O", 0.3119, 0.3567, 0.9151], ["O", 0.9808, 0.2096, 0.9207], ["Zr", 0.0495, 0.981, 0.8653], ["O", 0.4781, 0.6723, 0.9157], ["Zr", 0.9955, 0.2527, 0.7543], ["O", 0.9159, 0.8479, 0.8356], ["O", 0.146, 0.8331, 0.6708], ["O", 0.2381, 0.0887, 0.8416], ["O", 0.15, 0.2843, 0.7247], ["O", 0.0874, 0.4624, 0.7611], ["O", 0.0157, 0.0435, 0.6696], ["Zr", 0.1685, 0.0194, 0.6467], ["O", 0.6736, 0.3332, 0.6214], ["O", 0.3378, 0.6738, 0.9656], ["O", 0.847, 0.8556, 0.7744], ["O", 0.823, 0.1566, 0.9661], ["Ba", 0.0206, 0.3464, 0.8668], ["Zr", 0.7136, 0.1154, 0.7116], ["Zr", 0.8875, 0.0078, 0.805], ["O", 0.0183, 0.5007, 0.6191], ["Ba", 0.0124, 0.6902, 0.8143], ["O", 0.5106, 0.5382, 0.6224], ["Zr", 0.1705, 0.1794, 0.9361], ["O", 0.5577, 0.1331, 0.6806], ["O", 0.1754, 0.5547, 0.9042], ["Ba", 0.3949, 0.3233, 0.7161], ["O", 0.8725, 0.4394, 0.8384], ["Ba", 0.6666, 0.5288, 0.6632], ["O", 0.7927, 0.1241, 0.6707], ["Ba", 0.0352, 0.7514, 0.9264], ["O", 0.1679, 0.3462, 0.965], ["O", 0.5029, 0.0035, 0.6198], ["Ba", 0.0981, 0.3526, 0.6648], ["O", 0.9984, 0.0173, 0.9639], ["Ba", 0.6392, 0.5283, 0.9292], ["O", 0.4344, 0.9236, 0.8551], ["Zr", 0.3472, 0.9447, 0.6928], ["Zr", 0.2937, 0.5139, 0.9336], ["O", 0.8337, 0.6711, 0.9643], ["O", 0.6642, 0.9902, 0.915], ["O", 0.2949, 0.1028, 0.6822], ["O", 0.692, 0.3288, 0.9626], ["Ba", 0.6592, 0.7804, 0.8682], ["Zr", 0.4312, 0.1108, 0.8431], ["O", 0.3981, 0.5307, 0.6792], ["Zr", 0.3786, 0.9827, 0.7617], ["O", 0.9877, 0.9844, 0.618], ["O", 0.0014, 0.4981, 0.9639], ["Ba", 0.9669, 0.5786, 0.7266], ["Zr", 0.4482, 0.8314, 0.8166], ["O", 0.9797, 0.1071, 0.8472], ["O", 0.6738, 0.8498, 0.964], ["O", 0.3127, 0.1753, 0.9649], ["O", 0.163, 0.3139, 0.6199], ["O", 0.3491, 0.8588, 0.9135], ["O", 0.689, 0.8009, 0.6696], ["O", 0.6947, 0.5672, 0.8751], ["Zr", 0.872, 0.3306, 0.9398], ["O", 0.2258, 0.8768, 0.7305], ["O", 0.1614, 0.851, 0.618], ["O", 0.5125, 0.9957, 0.7311], ["O", 0.5562, 0.3164, 0.8282], ["O", 0.3323, 0.7833, 0.7801], ["O", 0.8423, 0.0605, 0.7295], ["Zr", 0.6537, 0.16, 0.642], ["O", 0.6466, 0.8688, 0.8164], ["Zr", 0.7076, 0.4034, 0.8632], ["O", 0.3104, 0.6534, 0.8414], ["Zr", 0.7143, 0.657, 0.7597], ["O", 0.6609, 0.8434, 0.6187], ["O", 0.4677, 0.5066, 0.9652], ["Zr", 0.0229, 0.6583, 0.6425], ["O", 0.3229, 0.1552, 0.6202], ["O", 0.8156, 0.5618, 0.7753], ["O", 0.3327, 0.6725, 0.6208], ["Ba", 0.0123, 0.9643, 0.7223], ["Zr", 0.8346, 0.9981, 0.9334], ["O", 0.776, 0.6611, 0.7208], ["Zr", 0.4755, 0.6945, 0.6521], ["O", 0.817, 0.2957, 0.7322], ["Ba", 0.4542, 0.1272, 0.9262], ["O", 0.9146, 0.5288, 0.6735], ["O", 0.8223, 0.1486, 0.6193], ["O", 0.4709, 0.0369, 0.8041], ["O", 0.394, 0.1741, 0.7611], ["O", 0.5051, 0.9968, 0.9668], ["Ba", 0.7147, 0.2973, 0.7876], ["O", 0.4942, 0.5383, 0.7611], ["Zr", 0.4946, 0.8455, 0.9387], ["Zr", 0.8277, 0.9742, 0.6477], ["O", 0.0723, 0.145, 0.7813], ["O", 0.546, 0.2089, 0.8777], ["O", 0.883, 0.9016, 0.9018]]}, "structure_after_r2scan": {"lattice_angstrom": [[9.228, 5.328, 0.0], [-9.228, 5.328, 0.0], [0.0, 0.0, 46.88]], "sites_fractional": [["Si", 0.0036, 0.4967, 0.5839], ["Si", 0.1674, 0.8362, 0.5831], ["Si", 0.9986, 0.997, 0.5828], ["Si", 0.1671, 0.3287, 0.5859], ["Si", 0.3319, 0.6648, 0.5856], ["Si", 0.3321, 0.1657, 0.5852], ["Si", 0.5003, 0.506, 0.5875], ["Si", 0.6649, 0.8332, 0.5838], ["Si", 0.4984, 0.9973, 0.584], ["Si", 0.6669, 0.3332, 0.5854], ["Si", 0.8363, 0.6659, 0.5853], ["Si", 0.8335, 0.1636, 0.5837], ["C", 0.1673, 0.6674, 0.5714], ["C", 0.3349, 0.0011, 0.571], ["C", 0.1665, 0.1638, 0.5709], ["C", 0.3327, 0.499, 0.5721], ["C", 0.4979, 0.8314, 0.571], ["C", 0.5004, 0.336, 0.5735], ["C", 0.6692, 0.667, 0.5722], ["C", 0.8326, 0.9984, 0.5705], ["C", 0.6663, 0.1663, 0.5715], ["C", 0.8344, 0.4982, 0.5721], ["C", 0.9989, 0.831, 0.5704], ["C", 0.0004, 0.3302, 0.5713], ["Si", 0.1671, 0.6668, 0.531], ["Si", 0.3336, 0.0002, 0.5308], ["Si", 0.1669, 0.1664, 0.5309], ["Si", 0.3334, 0.4997, 0.5317], ["Si", 0.4991, 0.8326, 0.5309], ["Si", 0.4998, 0.3342, 0.5319], ["Si", 0.6671, 0.6664, 0.5314], ["Si", 0.8332, 0.9998, 0.5305], ["Si", 0.6666, 0.1668, 0.531], ["Si", 0.8332, 0.4996, 0.5312], ["Si", 0.9993, 0.8325, 0.5305], ["Si", 0.0002, 0.3326, 0.531], ["C", 0.1667, 0.5, 0.5175], ["C", 0.3333, 0.8333, 0.5175], ["C", 0.1667, 1.0, 0.5175], ["C", 0.3333, 0.3333, 0.5175], ["C", 0.5, 0.6667, 0.5175], ["C", 0.5, 0.1667, 0.5175], ["C", 0.6667, 0.5, 0.5175], ["C", 0.8333, 0.8333, 0.5175], ["C", 0.6667, 1.0, 0.5175], ["C", 0.8333, 0.3333, 0.5175], ["C", 0.0, 0.6667, 0.5175], ["C", 0.0, 0.1667, 0.5175], ["Si", 0.1667, 0.5, 0.4771], ["Si", 0.3333, 0.8333, 0.4771], ["Si", 0.1667, 1.0, 0.4771], ["Si", 0.3333, 0.3333, 0.4771], ["Si", 0.5, 0.6667, 0.4771], ["Si", 0.5, 0.1667, 0.4771], ["Si", 0.6667, 0.5, 0.4771], ["Si", 0.8333, 0.8333, 0.4771], ["Si", 0.6667, 1.0, 0.4771], ["Si", 0.8333, 0.3333, 0.4771], ["Si", 0.0, 0.6667, 0.4771], ["Si", 0.0, 0.1667, 0.4771], ["C", 0.1667, 0.6667, 0.4637], ["C", 0.3333, 0.0, 0.4637], ["C", 0.1667, 0.1667, 0.4637], ["C", 0.3333, 0.5, 0.4637], ["C", 0.5, 0.8333, 0.4637], ["C", 0.5, 0.3333, 0.4637], ["C", 0.6667, 0.6667, 0.4637], ["C", 0.8333, 0.0, 0.4637], ["C", 0.6667, 0.1667, 0.4637], ["C", 0.8333, 0.5, 0.4637], ["C", 0.0, 0.8333, 0.4637], ["C", 0.0, 0.3333, 0.4637], ["Si", 0.1667, 0.6667, 0.4234], ["Si", 0.3333, 0.0, 0.4234], ["Si", 0.1667, 0.1667, 0.4234], ["Si", 0.3333, 0.5, 0.4234], ["Si", 0.5, 0.8333, 0.4234], ["Si", 0.5, 0.3333, 0.4234], ["Si", 0.6667, 0.6667, 0.4234], ["Si", 0.8333, 0.0, 0.4234], ["Si", 0.6667, 0.1667, 0.4234], ["Si", 0.8333, 0.5, 0.4234], ["Si", 0.0, 0.8333, 0.4234], ["Si", 0.0, 0.3333, 0.4234], ["C", 1.0, 0.5, 0.4101], ["C", 0.1667, 0.8333, 0.4101], ["C", 0.0, 0.0, 0.4101], ["C", 0.1667, 0.3333, 0.4101], ["C", 0.3333, 0.6667, 0.4101], ["C", 0.3333, 0.1667, 0.4101], ["C", 0.5, 0.5, 0.4101], ["C", 0.6667, 0.8333, 0.4101], ["C", 0.5, 1.0, 0.4101], ["C", 0.6667, 0.3333, 0.4101], ["C", 0.8333, 0.6667, 0.4101], ["C", 0.8333, 0.1667, 0.4101], ["Si", 1.0, 0.5, 0.3697], ["Si", 0.1667, 0.8333, 0.3697], ["Si", 0.0, 0.0, 0.3697], ["Si", 0.1667, 0.3333, 0.3697], ["Si", 0.3333, 0.6667, 0.3697], ["Si", 0.3333, 0.1667, 0.3697], ["Si", 0.5, 0.5, 0.3697], ["Si", 0.6667, 0.8333, 0.3697], ["Si", 0.5, 1.0, 0.3697], ["Si", 0.6667, 0.3333, 0.3697], ["Si", 0.8333, 0.6667, 0.3697], ["Si", 0.8333, 0.1667, 0.3697], ["C", 0.1667, 0.6667, 0.3563], ["C", 0.3333, 0.0, 0.3563], ["C", 0.1667, 0.1667, 0.3563], ["C", 0.3333, 0.5, 0.3563], ["C", 0.5, 0.8333, 0.3563], ["C", 0.5, 0.3333, 0.3563], ["C", 0.6667, 0.6667, 0.3563], ["C", 0.8333, 0.0, 0.3563], ["C", 0.6667, 0.1667, 0.3563], ["C", 0.8333, 0.5, 0.3563], ["C", 0.0, 0.8333, 0.3563], ["C", 0.0, 0.3333, 0.3563], ["H", 0.1667, 0.6667, 0.3334], ["H", 0.3333, 0.0, 0.3334], ["H", 0.1667, 0.1667, 0.3334], ["H", 0.3333, 0.5, 0.3334], ["H", 0.5, 0.8333, 0.3334], ["H", 0.5, 0.3333, 0.3334], ["H", 0.6667, 0.6667, 0.3334], ["H", 0.8333, 0.0, 0.3334], ["H", 0.6667, 0.1667, 0.3334], ["H", 0.8333, 0.5, 0.3334], ["H", 0.0, 0.8333, 0.3334], ["H", 0.0, 0.3333, 0.3334], ["Si", 0.001, 0.5023, 0.9999], ["Si", 0.1702, 0.8389, 0.9993], ["Si", 0.9998, 0.0007, 0.9999], ["Si", 0.1655, 0.3353, 0.0004], ["Si", 0.3322, 0.6673, 0.0009], ["Si", 0.3308, 0.1682, 0.9998], ["Si", 0.4938, 0.5016, 0.999], ["Si", 0.6675, 0.8334, 0.9998], ["Si", 0.4994, 0.0002, 0.0012], ["Si", 0.6715, 0.3328, 0.9984], ["Si", 0.8341, 0.6686, 0.9986], ["Si", 0.8303, 0.1624, 0.0012], ["C", 0.1663, 0.6684, 0.013], ["C", 0.335, 0.0043, 0.0137], ["C", 0.1651, 0.1681, 0.0133], ["C", 0.3301, 0.5003, 0.0141], ["C", 0.5005, 0.833, 0.0135], ["C", 0.5023, 0.3354, 0.0112], ["C", 0.6652, 0.6661, 0.0124], ["C", 0.8331, 0.9985, 0.0136], ["C", 0.6665, 0.1669, 0.0136], ["C", 0.8339, 0.5011, 0.0125], ["C", 0.0004, 0.835, 0.0128], ["C", 0.9978, 0.333, 0.013], ["Si", 0.1662, 0.6668, 0.0535], ["Si", 0.3335, 0.001, 0.0537], ["Si", 0.1662, 0.1666, 0.0537], ["Si", 0.3327, 0.5, 0.0539], ["Si", 0.5002, 0.8329, 0.0538], ["Si", 0.501, 0.3337, 0.0528], ["Si", 0.6663, 0.6665, 0.0531], ["Si", 0.8332, 0.9992, 0.0538], ["Si", 0.6665, 0.1671, 0.0538], ["Si", 0.8332, 0.5001, 0.0532], ["Si", 0.9999, 0.8336, 0.0532], ["Si", 0.9997, 0.3334, 0.0536], ["C", 0.1667, 0.5, 0.067], ["C", 0.3333, 0.8333, 0.067], ["C", 0.1667, 1.0, 0.067], ["C", 0.3333, 0.3333, 0.067], ["C", 0.5, 0.6667, 0.067], ["C", 0.5, 0.1667, 0.067], ["C", 0.6667, 0.5, 0.067], ["C", 0.8333, 0.8333, 0.067], ["C", 0.6667, 1.0, 0.067], ["C", 0.8333, 0.3333, 0.067], ["C", 0.0, 0.6667, 0.067], ["C", 0.0, 0.1667, 0.067], ["Si", 0.1667, 0.5, 0.1074], ["Si", 0.3333, 0.8333, 0.1074], ["Si", 0.1667, 1.0, 0.1074], ["Si", 0.3333, 0.3333, 0.1074], ["Si", 0.5, 0.6667, 0.1074], ["Si", 0.5, 0.1667, 0.1074], ["Si", 0.6667, 0.5, 0.1074], ["Si", 0.8333, 0.8333, 0.1074], ["Si", 0.6667, 1.0, 0.1074], ["Si", 0.8333, 0.3333, 0.1074], ["Si", 0.0, 0.6667, 0.1074], ["Si", 0.0, 0.1667, 0.1074], ["C", 0.1667, 0.6667, 0.1209], ["C", 0.3333, 0.0, 0.1209], ["C", 0.1667, 0.1667, 0.1209], ["C", 0.3333, 0.5, 0.1209], ["C", 0.5, 0.8333, 0.1209], ["C", 0.5, 0.3333, 0.1209], ["C", 0.6667, 0.6667, 0.1209], ["C", 0.8333, 0.0, 0.1209], ["C", 0.6667, 0.1667, 0.1209], ["C", 0.8333, 0.5, 0.1209], ["C", 0.0, 0.8333, 0.1209], ["C", 0.0, 0.3333, 0.1209], ["Si", 0.1667, 0.6667, 0.1611], ["Si", 0.3333, 0.0, 0.1611], ["Si", 0.1667, 0.1667, 0.1611], ["Si", 0.3333, 0.5, 0.1611], ["Si", 0.5, 0.8333, 0.1611], ["Si", 0.5, 0.3333, 0.1611], ["Si", 0.6667, 0.6667, 0.1611], ["Si", 0.8333, 0.0, 0.1611], ["Si", 0.6667, 0.1667, 0.1611], ["Si", 0.8333, 0.5, 0.1611], ["Si", 0.0, 0.8333, 0.1611], ["Si", 0.0, 0.3333, 0.1611], ["C", 1.0, 0.5, 0.1744], ["C", 0.1667, 0.8333, 0.1744], ["C", 0.0, 0.0, 0.1744], ["C", 0.1667, 0.3333, 0.1744], ["C", 0.3333, 0.6667, 0.1744], ["C", 0.3333, 0.1667, 0.1744], ["C", 0.5, 0.5, 0.1744], ["C", 0.6667, 0.8333, 0.1744], ["C", 0.5, 1.0, 0.1744], ["C", 0.6667, 0.3333, 0.1744], ["C", 0.8333, 0.6667, 0.1744], ["C", 0.8333, 0.1667, 0.1744], ["Si", 1.0, 0.5, 0.2148], ["Si", 0.1667, 0.8333, 0.2148], ["Si", 0.0, 0.0, 0.2148], ["Si", 0.1667, 0.3333, 0.2148], ["Si", 0.3333, 0.6667, 0.2148], ["Si", 0.3333, 0.1667, 0.2148], ["Si", 0.5, 0.5, 0.2148], ["Si", 0.6667, 0.8333, 0.2148], ["Si", 0.5, 1.0, 0.2148], ["Si", 0.6667, 0.3333, 0.2148], ["Si", 0.8333, 0.6667, 0.2148], ["Si", 0.8333, 0.1667, 0.2148], ["C", 0.1667, 0.6667, 0.2283], ["C", 0.3333, 0.0, 0.2283], ["C", 0.1667, 0.1667, 0.2283], ["C", 0.3333, 0.5, 0.2283], ["C", 0.5, 0.8333, 0.2283], ["C", 0.5, 0.3333, 0.2283], ["C", 0.6667, 0.6667, 0.2283], ["C", 0.8333, 0.0, 0.2283], ["C", 0.6667, 0.1667, 0.2283], ["C", 0.8333, 0.5, 0.2283], ["C", 0.0, 0.8333, 0.2283], ["C", 0.0, 0.3333, 0.2283], ["H", 0.1667, 0.6667, 0.2511], ["H", 0.3333, 0.0, 0.2511], ["H", 0.1667, 0.1667, 0.2511], ["H", 0.3333, 0.5, 0.2511], ["H", 0.5, 0.8333, 0.2511], ["H", 0.5, 0.3333, 0.2511], ["H", 0.6667, 0.6667, 0.2511], ["H", 0.8333, 0.0, 0.2511], ["H", 0.6667, 0.1667, 0.2511], ["H", 0.8333, 0.5, 0.2511], ["H", 0.0, 0.8333, 0.2511], ["H", 0.0, 0.3333, 0.2511], ["Ba", 0.3246, 0.2944, 0.7992], ["O", 0.8539, 0.6613, 0.6213], ["O", 0.8332, 0.1285, 0.7896], ["Zr", 0.2705, 0.7263, 0.8781], ["O", 0.1203, 0.7729, 0.8685], ["Ba", 0.317, 0.5947, 0.7376], ["O", 0.1691, 0.0412, 0.9059], ["O", 0.1866, 0.854, 0.9656], ["O", 0.8165, 0.3768, 0.9038], ["O", 0.3944, 0.7889, 0.6785], ["O", 0.3143, 0.348, 0.9156], ["O", 0.9811, 0.1969, 0.9202], ["Zr", 0.0508, 0.9625, 0.8649], ["O", 0.4768, 0.6676, 0.915], ["Zr", 0.9885, 0.2358, 0.7549], ["O", 0.9168, 0.8296, 0.8351], ["O", 0.138, 0.8259, 0.6714], ["O", 0.24, 0.0653, 0.8412], ["O", 0.1536, 0.2989, 0.7259], ["O", 0.0658, 0.4419, 0.7647], ["O", 0.0163, 0.0377, 0.67], ["Zr", 0.1688, 0.0146, 0.6466], ["O", 0.6713, 0.327, 0.6213], ["O", 0.3369, 0.6689, 0.9654], ["O", 0.8486, 0.8389, 0.7734], ["O", 0.824, 0.1514, 0.9659], ["Ba", 0.0228, 0.3297, 0.8673], ["Zr", 0.7084, 0.0969, 0.7116], ["Zr", 0.8867, 0.9874, 0.8047], ["O", 0.0181, 0.4998, 0.619], ["Ba", 0.0158, 0.6674, 0.8142], ["O", 0.5109, 0.5342, 0.622], ["Zr", 0.1681, 0.1707, 0.9362], ["O", 0.5553, 0.1155, 0.6811], ["O", 0.1732, 0.5412, 0.9049], ["Ba", 0.3874, 0.3099, 0.7169], ["O", 0.8699, 0.4183, 0.8387], ["Ba", 0.6591, 0.5159, 0.6629], ["O", 0.7924, 0.1165, 0.6708], ["Ba", 0.0376, 0.7415, 0.927], ["O", 0.1659, 0.3408, 0.9648], ["O", 0.5033, 0.0022, 0.6195], ["Ba", 0.0949, 0.3538, 0.6639], ["O", 0.9971, 0.0122, 0.9641], ["Ba", 0.6424, 0.5229, 0.9297], ["O", 0.4402, 0.901, 0.855], ["Zr", 0.3416, 0.9301, 0.693], ["Zr", 0.2984, 0.5064, 0.9345], ["O", 0.8353, 0.6697, 0.9642], ["O", 0.6654, 0.9832, 0.9152], ["O", 0.2957, 0.0933, 0.6823], ["O", 0.6932, 0.3261, 0.9627], ["Ba", 0.6574, 0.763, 0.8682], ["Zr", 0.4341, 0.0885, 0.8431], ["O", 0.4003, 0.5214, 0.6784], ["Zr", 0.3726, 0.9613, 0.7619], ["O", 0.9888, 0.9829, 0.618], ["O", 0.0002, 0.4945, 0.964], ["Ba", 0.9544, 0.557, 0.7278], ["Zr", 0.4436, 0.8069, 0.8166], ["O", 0.9884, 0.0933, 0.8461], ["O", 0.673, 0.8441, 0.964], ["O", 0.3133, 0.1716, 0.9648], ["O", 0.1621, 0.3123, 0.6197], ["O", 0.3487, 0.8514, 0.9133], ["O", 0.6917, 0.7944, 0.6693], ["O", 0.6812, 0.5422, 0.875], ["Zr", 0.8706, 0.3246, 0.9406], ["O", 0.2193, 0.8558, 0.7307], ["O", 0.1601, 0.8454, 0.6183], ["O", 0.5084, 0.9758, 0.7317], ["O", 0.5536, 0.2947, 0.8286], ["O", 0.3154, 0.7604, 0.7814], ["O", 0.846, 0.0491, 0.7284], ["Zr", 0.6535, 0.1547, 0.6423], ["O", 0.6424, 0.8413, 0.8155], ["Zr", 0.706, 0.3837, 0.8639], ["O", 0.3033, 0.631, 0.8418], ["Zr", 0.7054, 0.6383, 0.7612], ["O", 0.6607, 0.8417, 0.6186], ["O", 0.4683, 0.504, 0.9649], ["Zr", 0.0173, 0.6535, 0.6425], ["O", 0.3214, 0.1517, 0.6201], ["O", 0.807, 0.5433, 0.7763], ["O", 0.3343, 0.668, 0.6205], ["Ba", 0.0003, 0.9364, 0.721], ["Zr", 0.8346, 0.9872, 0.9332], ["O", 0.7611, 0.6367, 0.722], ["Zr", 0.4765, 0.6868, 0.6515], ["O", 0.8087, 0.2769, 0.7326], ["Ba", 0.4511, 0.1202, 0.9264], ["O", 0.9138, 0.5199, 0.6736], ["O", 0.8219, 0.147, 0.6192], ["O", 0.4718, 0.0139, 0.8041], ["O", 0.3837, 0.1505, 0.7616], ["O", 0.5036, 0.9929, 0.9665], ["Ba", 0.7147, 0.2791, 0.7885], ["O", 0.485, 0.5201, 0.7628], ["Zr", 0.4949, 0.8405, 0.9389], ["Zr", 0.8292, 0.9703, 0.6475], ["O", 0.0692, 0.1266, 0.7805], ["O", 0.5504, 0.1846, 0.8776], ["O", 0.8781, 0.8835, 0.9018]]}, "definitions": "The barrier for holes is the channel's valence edge less the insulator's, and that for electrons is the insulator's conduction edge less the channel's. By our own rule, the glass's valence edge passes over one filled level for every 20 anions, which in oxides usually puts it 0.2 to 0.7 eV under the highest, and with nitrogen can put it further. Its conduction edge passes over up to as many empty levels that are spread over fewer than ten atoms.", "run_times": ["r²SCAN and HSE06 on the channel's crystal (8 atoms): 8 s on 16 vCPUs (Intel Xeon).", "melt, quench and vibrations of the glass with PET-MAD, 6 runs (96 atoms): 1,383 to 2,391 s each on 4 vCPUs (AMD EPYC).", "r²SCAN relaxation of the glass in the DFT code, 6 runs (96 atoms): 155 to 1,213 s each on 16 vCPUs (Intel Xeon).", "levels of the glass in the DFT code, once with HSE06 and twice with dielectric-dependent PBE0, 6 runs (96 atoms): 317 to 532 s each on 16 vCPUs (Intel Xeon).", "melt and quench of the insulator on the channel with PET-MAD, 10 runs (271 atoms): 1,001 to 1,258 s each on 16 vCPUs (Intel Xeon).", "r²SCAN relaxation of the stack in the DFT code, 10 runs (367 atoms): 200 to 498 s each on 16 vCPUs (Intel Xeon)."]}